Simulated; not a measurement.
{"formula": "Na3BN2", "space_group": "P2_1/c", "property": "band gap under pressure", "method": {"name": "r²SCAN, from cells of slightly less and more volume with the shape and atoms relaxed, at 0 K", "program": "our DFT code", "known_error": "In our tests of r²SCAN on nine mostly stiff crystals without moments, the gap's dE/d ln V was on average 1.0 eV from the measured one and its dE/dP 7 meV per GPa, though a soft crystal's error per GPa can be many times that."}, "notes": ["The remaining notes are on the crystal's structure and ground state.", "The gap in r²SCAN is typically 20 to 30% too narrow, by our tests."], "structure": {"cell": {"a": 5.679, "b": 7.887, "c": 7.819, "beta": 111.3}, "sites": [["Na", "4e", 0.24, 0.0206, 0.378], ["Na", "4e", 0.2513, 0.032, 0.9917], ["Na", "4e", 0.258, 0.7084, 0.1865], ["B", "4e", 0.2141, 0.178, 0.6764], ["N", "4e", 0.0097, 0.2204, 0.1296], ["N", "4e", 0.4173, 0.075, 0.7236]], "relaxed_in": "r²SCAN", "starting_structure": "a measured one from the Crystallography Open Database"}, "values": {"gap_slope_with_pressure_meV_per_GPa": 78.8, "gap_slope_with_log_volume_eV": -4.01, "least_direct_gap_slope_with_log_volume_eV": -4.04, "hydrostatic_bulk_modulus_GPa": 50.9}, "ground_state": {"method": "r²SCAN", "program": "our DFT code", "energy_above_hull_meV_per_atom": 0, "band_gap_eV": 2.2, "magnetic_order": "none"}, "notes_on_the_results": {"notes": ["With 2% less and more volume (steps of 0.02 in ln V), and the shape and atoms relaxed, the pressure changes by +1.06 and −0.97 GPa, which is a bulk modulus of 50.9 GPa. Each 1% of volume changes a by 0.25%, b by 0.38% and c by 0.37%, and the angles too.", "The r²SCAN gap changes by +81 meV when squeezed and by −79 meV when stretched, so dE/d ln V is −4.01 eV and dE/dP is 78.8 meV per GPa.", "The least direct gap changes by +82 meV when squeezed and by −80 meV when stretched, so its dE/d ln V is −4.04 eV and its dE/dP is 79.4 meV per GPa.", "The remaining notes are on the crystal's structure and ground state.", "Only estimates put some other structures of this formula higher, so one may still be lower. They rest on stored DFT results in ABINIT's r²SCAN and our DFT code's r²SCAN+rVV10, shifted by a fit to the scale of our DFT code's r²SCAN. Only the shift depends on structures that a learned potential relaxed."]}, "run_times": {"this_property": ["Our DFT code, r²SCAN relaxation in a fixed cell, 7 runs (24 atoms, 120 k-points): from 13 s (1 step) to 25 s (4 steps) on 16 vCPUs (AMD EPYC), summing to 2.1 min.", "Our DFT code, r²SCAN single point with band energies, 3 runs (24 atoms, 36 k-points, bands at 56 k-points): 10 to 11 s each on 16 vCPUs (AMD EPYC), summing to 32 s.", "Together these used 43 vCPU-minutes."]}}